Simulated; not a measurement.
{"formula": "Cs2WO4", "space_group": "C2/m", "property": "electric field gradients and quadrupole couplings", "method": {"name": "r²SCAN", "program": "dft", "known_error": "In our tests on 74 crystals, 83 quadrupole couplings of various elements lay typically 10% from the measured ones, and within 25% four times in five, though small ones can be far off."}, "notes": ["The gradients are for atoms at rest. Vzz is the tensor's principal value of largest size. A coupling is the size of eQVzz/h, for the isotope's tabulated quadrupole moment Q (Stone, IAEA, INDC(NDS)-0833, 2021). A site's number counts its element's sites in the structure's order.", "Spin–orbit coupling is left out, which can move the gradients at and beside W. In our tests it moved some heavy elements' by next to nothing, and Bi's in Bi₂Se₃ by over half.", "We haven't compared a gradient at W with measurement, so the known error doesn't cover it.", "The remaining notes are on the crystal's structure and ground state.", "In a wide-gap oxide of Ti, V, Nb, Ta, Mo or W, the gap in r²SCAN is typically 0 to 15% below the measured edge of absorption, by our tests."], "caution": "Some of these results are doubtful; see the notes after them.", "structure": {"cell": {"a": 13.524, "b": 6.516, "c": 8.245, "beta": 115.69}, "sites": [["Cs", "4i", 0.0118, 0, 0.242], ["Cs", "4i", 0.3415, 0, 0.2589], ["W", "4i", 0.3294, 0, 0.7819], ["O", "4i", 0.1862, 0, 0.6342], ["O", "4i", 0.4102, 0, 0.6589], ["O", "8j", 0.1411, 0.2761, 0.081]], "relaxed_in": "r²SCAN", "starting_structure": "a calculated one from the Materials Project"}, "values": {"sites": {"Cs1": {"Vzz_1e21_V_per_m2": -4.71, "asymmetry": 0.24, "isotope": "133Cs", "quadrupole_coupling_size_MHz": 0.391, "highest_NQR_line_MHz": 0.083}, "Cs2": {"Vzz_1e21_V_per_m2": 5.33, "asymmetry": 0.9, "isotope": "133Cs", "quadrupole_coupling_size_MHz": 0.442, "highest_NQR_line_MHz": 0.086}, "W": {"Vzz_1e21_V_per_m2": 4.87, "asymmetry": 0.98}, "O1": {"Vzz_1e21_V_per_m2": 0.86, "asymmetry": 0.48, "Vzz_axis": "at 17° to its shortest bond (to W)", "isotope": "17O", "quadrupole_coupling_size_MHz": 0.53, "highest_NQR_line_MHz": 0.153}, "O2": {"Vzz_1e21_V_per_m2": -0.86, "asymmetry": 0.99, "isotope": "17O", "quadrupole_coupling_size_MHz": 0.535, "highest_NQR_line_MHz": 0.142}, "O3": {"Vzz_1e21_V_per_m2": 0.95, "asymmetry": 0.9, "Vzz_axis": "towards a neighbouring W", "isotope": "17O", "quadrupole_coupling_size_MHz": 0.59, "highest_NQR_line_MHz": 0.159}}}, "ground_state": {"method": "r²SCAN", "program": "dft", "energy_above_hull_meV_per_atom": 0, "magnetic_order": "none"}, "notes_on_the_results": {"notes": ["By Löwdin's projections, O1's p orbital along the axis of Vzz holds 1.57 electrons, and the two across it 1.64 each on average; O2's p orbital along the axis of Vzz holds 1.64 electrons, and the two across it 1.60 each on average; O3's p orbital along the axis of Vzz holds 1.56 electrons, and the two across it 1.63 each on average. These counts move charge from anions to cations, so they compare only between sites with like neighbours, and to about 0.03 electron. In our tests an imbalance of under 0.2 electron followed the gradient poorly.", "Where the asymmetry is near 1, Vzz's sign and axis say little."]}, "run_times": {"this_property": ["r²SCAN single point with electric field gradients (14 atoms, 120 k-points): 40 s on 4 vCPUs (Intel Xeon).", "r²SCAN single point (14 atoms, 120 k-points): 35 s on 4 vCPUs (Intel Xeon).", "Together these used 5.0 vCPU-minutes."]}}